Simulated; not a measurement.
{"series": "Core levels after adsorption of compounds of Ta on β-Si₃N₄(0001) with 6.0 NH₂ and 6.0 NH per nm²", "what_changes": "the ligands", "about": "These values are gathered from the members' own records, and the series may have further members that aren't given here. A pair of members is compared in the methods that have both. The methods disagree on it if two put it in opposite orders, each by more than any stated margin, and it's otherwise too close to tell if one is within that margin. Signs are counted likewise. A percentage is null where the mean size is within the margin. Agreement between methods doesn't show that they're right.", "quantities": [{"quantity": "shift from the substrate's own line, of a surface atom that the species has changed, in eV", "methods_and_checks": ["Plane-wave PAW DFT in VASP 6.6.1, as the difference of total energies with and without a core hole, corrected on a surface for the hole's periodic images. Each functional takes the same structure, which r²SCAN+rVV10 in our DFT code relaxed, mostly from a learned potential's proposal. Each element's binding energies are tied to one measured line, so the functionals' agreement on their size shows little, and it's their changes between members that test them. The runs have a frozen core, and on our test molecules r²SCAN's 2p shifts of Al, Si, P and S were on average 6 to 7% larger than all-electron PySCF's, by up to 0.6 eV, and some metals' were off by as large a share or more. A small shift whose initial- and final-state parts nearly cancel can be off by a larger one. A member with unlike atoms of an element gives the sort that its note names. Unless the quantity names an element, that atom can be of another element from one member to the next, as the one that binds comes first. Outside metals each face has its own zero, its vacuum level, so a change of binding energy between faces includes that of their potentials, and spectra wouldn't show it as it stands. Members can differ in their site and coverage, and their own records have the known errors."], "members": [{"member": "TaF5", "note": "1s of surface N bonded to 2 H and Si, and to Ta of the species; its sort is unchecked against measurements", "r²SCAN": 2.51, "HSE06": 2.6, "PBEsol": 2.32}, {"member": "TaCl5", "note": "1s of surface N bonded to H and Si, and to Ta of the species; its sort is unchecked against measurements", "r²SCAN": 0.06, "HSE06": 0.09, "PBEsol": 0.03}], "agreement": {"margin": 0.1, "all methods": {"on_each_member's_sign": {"agree": 1, "disagree": 0, "too_close_to_tell": 1}, "on_each_pair's_order": {"agree": 1, "disagree": 0}}, "HSE06 against r²SCAN": {"on_each_member's_sign": {"agree": 1, "disagree": 0, "too_close_to_tell": 1}, "on_each_pair's_order": {"agree": 1, "disagree": 0}, "mean_difference": 0.06, "mean_absolute_difference_as_percent_of_the_mean_size": 4.7, "mean_absolute_difference_in_changes_between_members_as_percent_of_their_mean_size": 2.4}, "PBEsol against r²SCAN": {"on_each_member's_sign": {"agree": 1, "disagree": 0, "too_close_to_tell": 1}, "on_each_pair's_order": {"agree": 1, "disagree": 0}, "mean_difference": -0.11, "mean_absolute_difference_as_percent_of_the_mean_size": 8.6, "mean_absolute_difference_in_changes_between_members_as_percent_of_their_mean_size": 6.5}}}, {"quantity": "Ta 4f7/2 binding energy from the clean face's vacuum level, in eV", "methods_and_checks": ["Plane-wave PAW DFT in VASP 6.6.1, as the difference of total energies with and without a core hole, corrected on a surface for the hole's periodic images. Each functional takes the same structure, which r²SCAN+rVV10 in our DFT code relaxed, mostly from a learned potential's proposal. Each element's binding energies are tied to one measured line, so the functionals' agreement on their size shows little, and it's their changes between members that test them. The runs have a frozen core, and on our test molecules r²SCAN's 2p shifts of Al, Si, P and S were on average 6 to 7% larger than all-electron PySCF's, by up to 0.6 eV, and some metals' were off by as large a share or more. A small shift whose initial- and final-state parts nearly cancel can be off by a larger one. A member with unlike atoms of an element gives the sort that its note names. Unless the quantity names an element, that atom can be of another element from one member to the next, as the one that binds comes first. Outside metals each face has its own zero, its vacuum level, so a change of binding energy between faces includes that of their potentials, and spectra wouldn't show it as it stands. Members can differ in their site and coverage, and their own records have the known errors."], "members": [{"member": "TaCl5", "note": "4f7/2 of Ta in TaCl5, bonded to 5 Cl, and to N of the surface; its own record has a doubt; its sort is unchecked against measurements. Its energy was slow to settle, probably as electrons drifted into a level that the hole pulls down, so every functional's value may include some or all of that transfer.", "r²SCAN": 29.89, "HSE06": 29.97, "PBEsol": 29.29}, {"member": "Ta(NMe2)5", "note": "4f7/2 of Ta in Ta(NMe2)5 (which has no bond to the surface), bonded to 5 N; its sort is unchecked against measurements", "r²SCAN": 28.63, "HSE06": 28.59, "PBEsol": 28.12}, {"member": "Ta(NtBu)(NEt2)3", "note": "4f7/2 of Ta in Ta(NtBu)(NEt2)3 (which has no bond to the surface), bonded to 4 N; its sort is unchecked against measurements", "r²SCAN": 28.27, "HSE06": 28.15, "PBEsol": 27.85}], "agreement": {"margin": 0.1, "all methods": {"on_each_member's_sign": {"agree": 3, "disagree": 0}, "on_each_pair's_order": {"agree": 3, "disagree": 0}}, "HSE06 against r²SCAN": {"on_each_member's_sign": {"agree": 3, "disagree": 0}, "on_each_pair's_order": {"agree": 3, "disagree": 0}, "mean_difference": -0.0267, "mean_absolute_difference_as_percent_of_the_mean_size": 0.3, "mean_absolute_difference_in_changes_between_members_as_percent_of_their_mean_size": 12.3}, "PBEsol against r²SCAN": {"on_each_member's_sign": {"agree": 3, "disagree": 0}, "on_each_pair's_order": {"agree": 3, "disagree": 0}, "mean_difference": -0.51, "mean_absolute_difference_as_percent_of_the_mean_size": 1.8, "mean_absolute_difference_in_changes_between_members_as_percent_of_their_mean_size": 11.1}}}, {"quantity": "shift of the named atom's line from the free molecule's, in eV", "methods_and_checks": ["Plane-wave PAW DFT in VASP 6.6.1, as the difference of total energies with and without a core hole, corrected on a surface for the hole's periodic images. Each functional takes the same structure, which r²SCAN+rVV10 in our DFT code relaxed, mostly from a learned potential's proposal. Each element's binding energies are tied to one measured line, so the functionals' agreement on their size shows little, and it's their changes between members that test them. The runs have a frozen core, and on our test molecules r²SCAN's 2p shifts of Al, Si, P and S were on average 6 to 7% larger than all-electron PySCF's, by up to 0.6 eV, and some metals' were off by as large a share or more. A small shift whose initial- and final-state parts nearly cancel can be off by a larger one. A member with unlike atoms of an element gives the sort that its note names. Unless the quantity names an element, that atom can be of another element from one member to the next, as the one that binds comes first. Outside metals each face has its own zero, its vacuum level, so a change of binding energy between faces includes that of their potentials, and spectra wouldn't show it as it stands. Members can differ in their site and coverage, and their own records have the known errors."], "members": [{"member": "TaCl5", "note": "4f7/2 of Ta in TaCl5, bonded to 5 Cl, and to N of the surface; counted from free TaCl5's Ta bonded to 5 Cl; its own record has a doubt; its sort is unchecked against measurements. Its energy was slow to settle, probably as electrons drifted into a level that the hole pulls down, so every functional's value may include some or all of that transfer.", "r²SCAN": -3.95, "HSE06": -3.87, "PBEsol": -3.96}, {"member": "Ta(NMe2)5", "note": "4f7/2 of Ta in Ta(NMe2)5 (which has no bond to the surface), bonded to 5 N; counted from free Ta(NMe2)5's Ta bonded to 5 N; its sort is unchecked against measurements", "r²SCAN": -0.74, "HSE06": -0.75, "PBEsol": -0.78}, {"member": "Ta(NtBu)(NEt2)3", "note": "4f7/2 of Ta in Ta(NtBu)(NEt2)3 (which has no bond to the surface), bonded to 4 N; counted from free Ta(NtBu)(NEt2)3's Ta bonded to 4 N; its sort is unchecked against measurements", "r²SCAN": -0.57, "HSE06": -0.57, "PBEsol": -0.61}], "agreement": {"margin": 0.1, "all methods": {"on_each_member's_sign": {"agree": 3, "disagree": 0}, "on_each_pair's_order": {"agree": 3, "disagree": 0}}, "HSE06 against r²SCAN": {"on_each_member's_sign": {"agree": 3, "disagree": 0}, "on_each_pair's_order": {"agree": 3, "disagree": 0}, "mean_difference": 0.0233, "mean_absolute_difference_as_percent_of_the_mean_size": 1.7, "mean_absolute_difference_in_changes_between_members_as_percent_of_their_mean_size": 2.7}, "PBEsol against r²SCAN": {"on_each_member's_sign": {"agree": 3, "disagree": 0}, "on_each_pair's_order": {"agree": 3, "disagree": 0}, "mean_difference": -0.03, "mean_absolute_difference_as_percent_of_the_mean_size": 1.7, "mean_absolute_difference_in_changes_between_members_as_percent_of_their_mean_size": 0.9}}}, {"quantity": "N 1s binding energy from the clean face's vacuum level, in eV", "methods_and_checks": ["Plane-wave PAW DFT in VASP 6.6.1, as the difference of total energies with and without a core hole, corrected on a surface for the hole's periodic images. Each functional takes the same structure, which r²SCAN+rVV10 in our DFT code relaxed, mostly from a learned potential's proposal. Each element's binding energies are tied to one measured line, so the functionals' agreement on their size shows little, and it's their changes between members that test them. The runs have a frozen core, and on our test molecules r²SCAN's 2p shifts of Al, Si, P and S were on average 6 to 7% larger than all-electron PySCF's, by up to 0.6 eV, and some metals' were off by as large a share or more. A small shift whose initial- and final-state parts nearly cancel can be off by a larger one. A member with unlike atoms of an element gives the sort that its note names. Unless the quantity names an element, that atom can be of another element from one member to the next, as the one that binds comes first. Outside metals each face has its own zero, its vacuum level, so a change of binding energy between faces includes that of their potentials, and spectra wouldn't show it as it stands. Members can differ in their site and coverage, and their own records have the known errors."], "members": [{"member": "Ta(NMe2)5", "note": "1s of N in Ta(NMe2)5 (which has no bond to the surface), bonded to 2 C and Ta; the mean of 4 at 401.96 and 1 at 402.36 in r²SCAN; its sort is unchecked against measurements", "r²SCAN": 402.04, "HSE06": 402.08, "PBEsol": 402.17}, {"member": "Ta(NtBu)(NEt2)3", "note": "1s of N in Ta(NtBu)(NEt2)3 (which has no bond to the surface), bonded to 2 C and Ta; its sort is unchecked against measurements", "r²SCAN": 402.04, "HSE06": 402.09, "PBEsol": 402.18}], "agreement": {"margin": 0.1, "all methods": {"on_each_member's_sign": {"agree": 2, "disagree": 0}, "on_each_pair's_order": {"agree": 0, "disagree": 0, "too_close_to_tell": 1}}, "HSE06 against r²SCAN": {"on_each_member's_sign": {"agree": 2, "disagree": 0}, "on_each_pair's_order": {"agree": 0, "disagree": 0, "too_close_to_tell": 1}, "mean_difference": 0.045, "mean_absolute_difference_as_percent_of_the_mean_size": 0.0, "mean_absolute_difference_in_changes_between_members_as_percent_of_their_mean_size": null}, "PBEsol against r²SCAN": {"on_each_member's_sign": {"agree": 2, "disagree": 0}, "on_each_pair's_order": {"agree": 0, "disagree": 0, "too_close_to_tell": 1}, "mean_difference": 0.135, "mean_absolute_difference_as_percent_of_the_mean_size": 0.0, "mean_absolute_difference_in_changes_between_members_as_percent_of_their_mean_size": null}}}, {"quantity": "C 1s binding energy from the clean face's vacuum level, in eV", "methods_and_checks": ["Plane-wave PAW DFT in VASP 6.6.1, as the difference of total energies with and without a core hole, corrected on a surface for the hole's periodic images. Each functional takes the same structure, which r²SCAN+rVV10 in our DFT code relaxed, mostly from a learned potential's proposal. Each element's binding energies are tied to one measured line, so the functionals' agreement on their size shows little, and it's their changes between members that test them. The runs have a frozen core, and on our test molecules r²SCAN's 2p shifts of Al, Si, P and S were on average 6 to 7% larger than all-electron PySCF's, by up to 0.6 eV, and some metals' were off by as large a share or more. A small shift whose initial- and final-state parts nearly cancel can be off by a larger one. A member with unlike atoms of an element gives the sort that its note names. Unless the quantity names an element, that atom can be of another element from one member to the next, as the one that binds comes first. Outside metals each face has its own zero, its vacuum level, so a change of binding energy between faces includes that of their potentials, and spectra wouldn't show it as it stands. Members can differ in their site and coverage, and their own records have the known errors."], "members": [{"member": "Ta(NMe2)5", "note": "1s of C in Ta(NMe2)5 (which has no bond to the surface), bonded to 3 H and N; its sort is unchecked against measurements", "r²SCAN": 289.95, "HSE06": 289.97, "PBEsol": 289.9}, {"member": "Ta(NtBu)(NEt2)3", "note": "1s of C in Ta(NtBu)(NEt2)3 (which has no bond to the surface), bonded to 2 H, N and C; the mean of 1 at 289.43 and 5 at 290.25 in r²SCAN; its sort is unchecked against measurements", "r²SCAN": 290.11, "HSE06": 290.15, "PBEsol": 290.09}], "agreement": {"margin": 0.1, "all methods": {"on_each_member's_sign": {"agree": 2, "disagree": 0}, "on_each_pair's_order": {"agree": 1, "disagree": 0}}, "HSE06 against r²SCAN": {"on_each_member's_sign": {"agree": 2, "disagree": 0}, "on_each_pair's_order": {"agree": 1, "disagree": 0}, "mean_difference": 0.03, "mean_absolute_difference_as_percent_of_the_mean_size": 0.0, "mean_absolute_difference_in_changes_between_members_as_percent_of_their_mean_size": 12.5}, "PBEsol against r²SCAN": {"on_each_member's_sign": {"agree": 2, "disagree": 0}, "on_each_pair's_order": {"agree": 1, "disagree": 0}, "mean_difference": -0.035, "mean_absolute_difference_as_percent_of_the_mean_size": 0.0, "mean_absolute_difference_in_changes_between_members_as_percent_of_their_mean_size": 18.7}}}]}